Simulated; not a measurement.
{"step": "Si2H6* + F* → SiH3SiH2* + HF*", "covered_by": "F*, 12 in the cell, or 10.8 a nm²", "face": "Mo(321)", "about": "Part of a network of reactions for the thermal atomic layer deposition of Mo on itself. The slab was cut from the crystal at rev-vdW-DF2's lattice (a = 3.149 Å), and is 8.2 Å thick, with its lowest 45% of atoms held. It has narrow (110) terraces, between close-packed steps. In rev-vdW-DF2's tests of this slab with Cl, CO and an adatom, a finer k-mesh than the energies' moved an energy of adsorption by up to 0.02 eV (0.9%), a wider cell (where the site was the same) by 0.010 eV (0.5%), and more held layers by 0.007 eV (0.4%), where the percentages are of those energies' mean size.", "method": "Plane-wave PAW DFT in our DFT code. rev-vdW-DF2 made the structures and vibrations, from starts that learned potentials proposed, and r²SCAN+rVV10, optB88-vdW and RPBE are single points on those structures. optB88-vdW is close kin to rev-vdW-DF2, so their agreement shows little. RPBE has no dispersion, so it binds large fragments too weakly, to the slab and to each other. A star marks what is adsorbed. Energies are electronic, with no zero-point energy unless they say so. PET-MAD ran with D3 dispersion. The slab is Mo66, with its lowest 30 atoms held, in a cell of 1.11 nm² by 27.5 Å, with a dipole correction. Its k-mesh is 2×2 shifted for structures and 3×3 for energies, which are extrapolated from a Gaussian smearing of 0.2 eV. Each energy had a search for lower electronic states. rev-vdW-DF2's also tested for a magnet, and the other methods have spin only where it found one. In a bond or a structure the slab's atoms are marked (s) and the layer's (l), and z is from the slab's highest atom under the layer alone. Atoms count as bonded within 1.22 times the sum of their covalent radii plus 0.1 Å, and hollows of different stacking aren't told apart. Wavenumbers are with the slab held still, so by the reduced mass the stretch of a bond to one of its atoms is too low, by up to about half where that atom is much the lighter. The layer is held still too, so the stretch of a heavy atom's bond to one of its light atoms can be several times too low. The layer's copies are spectators, and whatever the equation names is added to them. Every structure has that same count, which stay whole on the slab but are arranged anew, and its energy is taken against the layer alone, as its own search arranged it, which needn't be the lowest way. What is added can squeeze the spectators into the rest of a small cell, which can cost more than on a wide face at this coverage. Only a metal atom that is added, bare or in a complex, may bond to spectators, and not if one of its ligands is their like. Any other bond to one counts as another species, and so as another step. Whether such a layer would form, or last at a process's temperature, isn't tested here. Each reactant and product is at its lowest found, in a cell of its own with the whole layer. But Si2H6* was sought by landing the free molecule, so a lower form may lie behind a barrier. A path may pass through such a form, and the values still count from the given one.", "the_layer_alone_in_rev-vdW-DF2": {"copies_by_their_bonds": {"F to 2 Mo": 6, "F to 3 Mo": 6}}, "search": "The learned potential PET-MAD began 18 scans and 40 guesses with the bonds half made, tried tops in 32 further arrangements of the spectators, and refined the lowest. Another search began from a low pose of Si2H6* that DFT had relaxed. DFT tried only the lowest few paths, and a lower one may exist. Moves between sites, of the spectators too, are taken to be faster than the step.", "known_errors": ["Against 15 barriers of small molecules on Ru, Rh, Ir and NiAl, derived from measurements (three are those of functionals that match molecular beams, one of them RPBE), the mean absolute error was 0.41 eV (46% of the mean size) in rev-vdW-DF2, 0.50 (55%) in r²SCAN+rVV10, 0.35 (39%) in optB88-vdW and 0.16 (18%) in RPBE. On average rev-vdW-DF2 put the 7 from the gas 0.56 eV (77%) too low, the 5 splittings on the surface 0.29 eV (31%) too low and the 3 recombinations 0.28 eV (22%) too high. In rev-vdW-DF2, 29 differences between them of over 0.2 eV (0.87 on average) were 58% off, and 86% had the right sign. So rev-vdW-DF2 missed our pass mark (0.2 eV and 25%, with differences under 50% off and 85% right in sign). RPBE met it. Trends between faces are barely tested. No measured case had a halogen, a precursor or a large ligand, or was on Mo or a silicide.", "That check is of clean faces. Among spectators only two values were checked, water's binding among O on Ru and CO's barrier to burning among O on Rh (with 0.44 of a layer, against the measured 0.5), and the mean absolute error was 0.18 eV (20% of the mean size) in rev-vdW-DF2, 0.33 (37%) in r²SCAN+rVV10, 0.18 (21%) in optB88-vdW and 0.27 (30%) in RPBE. These are too few for a pass.", "A lower arrangement may exist. A fragment that is no step's reactant has seldom had such a start.", "Of 161 random states and tops on covered faces, a search twice as long from another seed found one lower by over 0.1 eV for 29 (18%), by 1.12 eV at most, and only a higher one for 25. It found one for 1 of the 2 that had none.", "In 14 random cases with no spin in the narrower cells, VASP's r²SCAN+rVV10 gave the saddles' heights over their two ends within 0.008 eV of this program's on average (1.0% of their mean size), and 0.04 eV at worst."], "outcome": "The top is a saddle that was converged on DFT's forces, with a negative curvature along its mode. DFT relaxations from its two sides gave the structures before and after it. Those could stop at 0.05 eV/Å, so either may be a shelf and no true minimum.", "top_above_the_reactants_eV": {"covered": {"rev-vdW-DF2": 2.36, "r²SCAN+rVV10": 2.62, "optB88-vdW": 2.02, "RPBE": 1.64, "range": "0.98 eV, 45% of their mean size (0.60 eV without RPBE)"}}, "top_above_the_products_eV": {"covered": {"rev-vdW-DF2": 1.63, "r²SCAN+rVV10": 1.62, "optB88-vdW": 1.42, "RPBE": 1.7, "range": "0.28 eV, 18% of their mean size (0.21 eV without RPBE)"}}, "reaction_energy_eV": {"clean": {"rev-vdW-DF2": 0.65, "r²SCAN+rVV10": 0.69, "optB88-vdW": 0.81, "RPBE": 0.67}}, "rates": {"about": "By transition-state theory, at kT/h over the highest in free energy of the top and the two sides, with no tunnelling, diffusion or count of equivalent paths. Where two fragments meet, a constant is per site, and is to be multiplied by both coverages. The adsorbate's atoms vibrate harmonically on a rigid slab, with imaginary modes and those under 50 cm⁻¹ raised to that, which understates the entropy of what is loosely bound. They leave out the layer's own vibrations and the entropy of its arrangements.", "°C": [200, 300, 400], "forward": {"rev-vdW-DF2_zero_point_change_to_the_top_eV": -0.1, "rev-vdW-DF2_prefactor_over_the_top_at_300_°C_per_s": "8.6e+14", "log10_rate_constant_per_s": {"rev-vdW-DF2": [-9.3, -4.9, -1.9], "r²SCAN+rVV10": [-12.1, -7.2, -3.8], "optB88-vdW": [-5.7, -2.0, 0.7], "RPBE": [-1.7, 1.4, 3.5], "range": [10.4, 8.6, 7.3], "range_without_RPBE": [6.4, 5.2, 4.5]}}, "backward": {"rev-vdW-DF2_zero_point_change_to_the_top_eV": -0.13, "rev-vdW-DF2_prefactor_over_the_top_at_300_°C_per_s": "2.7e+12", "log10_rate_constant_per_s": {"rev-vdW-DF2": [-3.5, -0.7, 1.3], "r²SCAN+rVV10": [-3.4, -0.6, 1.3], "optB88-vdW": [-1.3, 1.1, 2.8], "RPBE": [-4.3, -1.3, 0.7], "range": [3.0, 2.4, 2.1], "range_without_RPBE": [2.2, 1.8, 1.5]}}}, "in_rev-vdW-DF2": {"apart": {"Si2H6*": "Si to 3 Mo (×2); H to 2 Mo; H to 1 Mo (×2)", "F*": "F to 2 Mo", "HF*": "no bond to the slab", "SiH3SiH2*": "Si to 6 Mo; H to 1 Mo (×2)"}, "along_the_path": {"before": {"eV_against_the_top_on_the_structures_mesh": -1.47, "parting_Si5–H8_Å": 1.54, "forming_H8–F9_Å": 2.67, "bonded": "F to 2 Mo"}, "top": {"eV_against_the_top_on_the_structures_mesh": 0.0, "parting_Si5–H8_Å": 1.9, "forming_H8–F9_Å": 1.15, "bonded": "Si to 1 Mo; F to 2 Mo"}, "after": {"eV_against_the_top_on_the_structures_mesh": -0.61, "parting_Si5–H8_Å": 3.16, "forming_H8–F9_Å": 0.94, "bonded": "Si to 2 Mo"}}, "at_the_top": {"bonds_to_the_slab_Å": {"Si5–Mo(s)": [3.03], "F9–Mo(s)": [2.35, 2.5]}, "own_bonds_Å": {"Si1–H2": 1.49, "Si1–H3": 1.49, "Si1–H4": 1.49, "Si1–Si5": 2.36, "Si5–H6": 1.52, "Si5–H7": 1.5, "Si5–H8": 1.9, "H8–F9": 1.15}, "bader_charge_e": -0.34, "bader_charges_e": {"Si1": 2.02, "H2": -0.62, "H3": -0.63, "H4": -0.64, "Si5": 1.1, "H6": -0.63, "H7": -0.6, "H8": 0.33, "F9": -0.67}, "work_function_eV": {"the_layer_alone": 5.55, "with_it": 5.46}, "wavenumbers_cm-1": "724i 56 73 100 117 122 156 180 289 325 404 437 461 524 659 697 823 846 907 916 919 975 1987 2138 2150 2167 2207", "to_the_nearest_spectators_Å": ["H2–F(l) 2.49", "F9–F(l) 2.65", "F9–F(l) 2.66"], "structure_Å": "Si1 0.00 0.00 3.52; H2 -0.15 -1.33 2.87; H3 -1.30 0.74 3.48; H4 0.42 -0.19 4.94; Si5 1.68 1.25 2.43; H6 2.76 0.28 1.99; H7 2.33 2.19 3.40; H8 0.39 2.39 1.62; F9 -0.55 3.03 1.53; Mo(s) 2.20 2.99 0.00; Mo(s) -0.73 2.62 -0.78; Mo(s) 0.18 4.87 0.00; F(l) -0.65 -3.37 1.54; F(l) -2.80 2.66 0.19; F(l) 1.67 4.48 1.38"}}, "notes": ["HF* is bound differently on the clean face (F to 1 Mo), so the two faces' values are of unlike states."], "doubts": ["Some of these results are doubtful; see the notes after them."], "notes_on_the_results": {"doubts": ["In rev-vdW-DF2 3 of 8 starts of Si2H6* didn't stay as they were. The lowest of those became SiH3SiH2* + H*, 0.89 eV above the given state, which may be short-lived.", "On PET-MAD 16 of 56 starts of Si2H6* broke up, so it may split where it reaches the slab, as most of those starts put it in a ready hole in the layer. Its state is only the lowest that stayed whole.", "In rev-vdW-DF2 2 of 3 starts of Si2H6* on the clean face didn't stay as they were. The lowest of those became 2 SiH* + 4 H*, 3.87 eV below the given state, which may be short-lived.", "On PET-MAD 40 of 40 starts of Si2H6* on the clean face broke up, so it may split as it lands. Its state is only the lowest that stayed whole.", "In rev-vdW-DF2 1 of 6 starts of SiH3SiH2* didn't stay as they were. The lowest of those became SiH2SiH* + 2 H*, 0.14 eV above the given state, which may be short-lived.", "In rev-vdW-DF2 4 of 6 starts of SiH3SiH2* on the clean face didn't stay as they were. The lowest of those became 2 SiH2* + H*, 0.03 eV below the given state, which may be short-lived."]}, "run_times": ["a search for a fragment's layers with the learned potential PET-MAD (92 atoms): 2,393 s on 16 vCPUs (AMD EPYC).", "anneals by molecular dynamics, and relaxations with a learned potential, and not DFT (78 atoms): 131 s on one shared H100.", "relaxations with a learned potential, and not DFT (78 atoms): 2 s on one shared H100.", "rev-vdW-DF2 relaxation of a slab in our DFT code, 4 runs (78 atoms): 88 to 220 s each on 16 vCPUs (AMD EPYC).", "rev-vdW-DF2 single point on a slab in our DFT code, with a search for lower electronic states, 4 runs (78 to 87 atoms): 43 to 693 s each on 16 vCPUs (AMD EPYC).", "a search for a fragment's poses with the learned potential PET-MAD (74 atoms): 221 s on 16 vCPUs (AMD EPYC).", "a search for a fragment's poses among spectators with the learned potential PET-MAD (86 atoms): 873 s on 16 vCPUs (AMD EPYC).", "a search for a step's saddles with the learned potential PET-MAD, 2 runs (87 atoms): 2,198 to 2,684 s each on 16 vCPUs (AMD EPYC).", "rev-vdW-DF2 search for a saddle and its ends in our DFT code, with the learned potential PET-MAD choosing the steps, 2 runs (87 atoms): 894 to 5,481 s each on 16 vCPUs (AMD EPYC).", "r²SCAN+rVV10 single point on a slab in our DFT code, with a search for lower electronic states, 2 runs (78 to 87 atoms): 185 to 266 s each on 16 vCPUs (AMD EPYC).", "optB88-vdW single point on a slab in our DFT code, with a search for lower electronic states, 2 runs (78 to 87 atoms): 50 to 152 s each on 16 vCPUs (AMD EPYC, Intel Xeon).", "RPBE single point on a slab in our DFT code, with a search for lower electronic states, 2 runs (78 to 87 atoms): 75 to 104 s each on 16 vCPUs (Intel Xeon).", "rev-vdW-DF2 force constants of an adsorbate by finite differences in our DFT code, 2 runs (87 atoms): 664 to 873 s each on 16 vCPUs (Intel Xeon)."]}